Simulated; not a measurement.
{"formula": "CrPt9Sb2", "space_group": "P4/mmm", "property": "magnetic ground state among collinear orders", "method": {"name": "r²SCAN", "program": "dft", "known_error": "On metals of V to Ni other than oxides and halides in our tests, it told rightly whether a magnet has a net moment or is an antiferromagnet in 82 of 96, made strong magnets' net moments 14% too large on average, and gave moments to 13 of 22 that have no magnetic order. Its competing phases and elements may have used any of our builds. Put on one zero, their energies agreed within 0.13 meV per atom in nine of ten, but about one magnetic run in fifty ended in another state."}, "notes": ["The moments are spins alone, and a site's is that within a sphere whose radius is about 0.4 of its atom's shortest bond.", "A label such as Pt1 counts that element's sites, in the structure's order.", "The values with spin–orbit coupling rest on a further run, with no atom moved and the spins started along c. All the others leave it out.", "r²SCAN puts the magnetic metals Cr, Fe and Co too low in energy beside many of their compounds, so one that has been made can seem unstable, most of all where that element is among its competing phases.", "Plain r²SCAN's moments in the antiferromagnetic metals that we tested were about right where the measured ones are large, but 1 to 2 μB too high where those are about 2 μB or less. Plain r²SCAN also gives moments, small or large, to many metals that have no magnetic order."], "caution": "Some of these results are doubtful; see the notes after them.", "values": {"magnetic_order": "antiferromagnetic", "kind_of_order_is_decided_in_this_method": false, "net_moment_μB_per_formula_unit": 0.0, "site_moments_μB": {"Cr": [3.44, -3.44], "Pt1": [0.05, -0.05], "Pt3": [0.07, -0.07], "Pt4": [0.08, -0.08], "Sb": [0.03, -0.03]}, "with_spin_orbit": {"sizes_of_spin_moments_μB": {"Cr": 3.41}}, "without_it_on_the_same_k_points": {"sizes_of_spin_moments_μB": {"Cr": 3.42}}, "list_of_orders": [{"order": "the ground state's order (spins opposed in none of the Cr–Cr pairs at 3.98 Å and all at 12.17 Å)", "energy_meV_per_magnetic_atom": -6.1}, {"order": "parallel spins", "energy_meV_per_magnetic_atom": 0}, {"order": "spins opposed in all of the Cr–Cr pairs at 3.98 Å and none at 12.17 Å", "energy_meV_per_magnetic_atom": 8.7}, {"order": "spins opposed in all of the Cr–Cr pairs at 3.98 Å and half at 12.17 Å", "energy_meV_per_magnetic_atom": 10.1}]}, "structure": {"cell": {"a": 3.981, "c": 12.174}, "sites": [["Cr", "1a", 0, 0, 0], ["Pt", "1c", 0.5, 0.5, 0], ["Pt", "2e", 0, 0.5, 0.5], ["Pt", "2h", 0.5, 0.5, 0.3362], ["Pt", "4i", 0, 0.5, 0.1599], ["Sb", "2g", 0, 0, 0.3195]], "relaxed_in": "r²SCAN", "starting_structure": "a calculated one from the Alexandria database"}, "ground_state": {"method": "r²SCAN", "program": "dft", "energy_above_hull_meV_per_atom": 77}, "notes_on_the_results": {"notes": ["By their coarse meshes of k-points, the list's energies can be several meV off.", "The magnetic order is undecided, since the lowest states are too close to rank with confidence. One of them has a net moment of 4.4 μB per formula unit, and the values are for another. Spins are parallel out to 11.94 Å, and opposed in all of the Cr–Cr pairs at 12.17 Å and in none at 12.59 Å. The spins form alternating (001) layers, 12.2 Å apart.", "This is the lowest state found from seven collinear starts. The list's distances and energies, per Cr, are from rougher runs with fewer k-points, on the structure relaxed from parallel spins. With the full k-points, and relaxed only where that promised a gain, this state lies 1.4 meV per Cr below parallel spins. Relaxing this order promised next to no gain, so its structure is the one to which the parallel start relaxed. The list leaves out further states, from +13.9 up."]}}